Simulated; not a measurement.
{"formula": "AgAuTe4", "space_group": "P2/c", "property": "the optical frequencies, with the atoms that move in each", "method": {"name": "lattice dynamics at Γ, starting from the crystal as relaxed in r²SCAN+D4", "program": "our DFT code", "run_in": "r²SCAN+D4", "as_run": ["Our DFT code calculated the vibrations at Γ from displacements in r²SCAN+D4, for the relaxed crystal."], "in_general": "The harmonic frequencies at the zone centre of the primitive cell are calculated in the ground state's own method and magnetic order, for a metal or an insulator. They leave out the longitudinal shift, anharmonicity and the rest of the zone, so they can't show that a crystal is stable. Against 15 or more crystals' measurements, r²SCAN's and HSE06's highest frequency was typically 2 or 3% off, more if soft. Our DFT code gives the force constants, or VASP the forces on displaced atoms, from which our own scripts take them. The scripts impose the crystal's symmetry and the acoustic sum rule, and find the modes."}, "notes": ["Our DFT code calculated the vibrations at Γ from displacements in r²SCAN+D4, for the relaxed crystal."], "values": {"lowest_optical_vibration_at_Γ_in_cm⁻¹": 46, "highest_vibration_at_Γ_without_the_longitudinal_shift_in_cm⁻¹": 172}, "structure": {"cell": {"a": 8.947, "b": 4.545, "c": 10.21, "beta": 123.99}, "sites": [["Ag", "2e", 0, 0.0213, 0.25], ["Au", "2b", 0.5, 0.5, 0], ["Te", "4g", 0.2044, 0.4665, 0.2051], ["Te", "4g", 0.3063, 0.1038, 0.0445]], "relaxed_in": "r²SCAN+D4", "starting_structure": "a measured one from the Crystallography Open Database"}, "notes_on_the_results": {"notes": ["Optical vibrations at Γ in cm⁻¹, each with the element that has the largest share of its kinetic energy: 46 (78% Ag), 46 (89% Te), 47 (50% Te), 50 (48% Te), 51 (78% Ag), 54 (36% Ag), 55 (52% Ag), 60 (99% Te), 60 (71% Te), 63 (50% Te), 66 (65% Au), 73 (44% Te), 73 (63% Te), 88 (80% Te), 90 (83% Te), 98 (66% Te), 100 (79% Te), 102 (98% Te), 113 (95% Te), 120 (98% Te), 122 (98% Te), 130 (100% Te), 132 (96% Te), 144 (49% Te), 147 (89% Te), 152 (80% Te), 153 (90% Te), 153 (58% Te), 158 (100% Te), 161 (62% Te), 165 (57% Te), 171 (52% Au), 172 (52% Au).", "Each element's frequency in cm⁻¹, if one of its atoms moved in every primitive cell, all in step, with the other atoms held, as a root mean square over sites and directions: Ag 86, Au 108 and Te 112. The root mean square of all the frequencies at Γ, with the three acoustic ones as zero, is 107 cm⁻¹."]}, "run_times": {"this_calculation": ["Our DFT code, r²SCAN+D4 finite-difference Γ-point phonons with their ground state (12 atoms, 270 k-points): 9.5 min on 16 vCPUs (AMD EPYC)."]}}